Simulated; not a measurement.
{"molecule": "W(NO)", "what": "The cross section and rate for the ionisation of nitrosyltungsten by electrons, with its polarisability, in the gas", "formula": "NOW", "ligands": {"NO": "nitrosyl"}, "about": "Each species is calculated as one molecule in vacuum, in its lowest form found. Molecules are chosen to fill series, and some have never been made.", "series": ["The ions of M(NO), in the gas", "The ions of WL (L neutral), in the gas", "The ions of W(CO)ₙ(NO), in the gas"], "method": {"structure": "The lowest form found of the neutral, a quartet, from starts that the learned potential OrbMol-v2 proposed. It was relaxed in ωB97X-D3(BJ), in PySCF.", "cross_section": "The binary-encounter-Bethe (BEB) model of Kim and Rudd (Phys. Rev. A 50, 3954), a formula with no fitted constant, on the binding and kinetic energies of Hartree–Fock orbitals from PySCF 2.15.1. Those are in def2-TZVP. The level with the largest share (92%) of the orbital that ωB97X-D3(BJ)'s ion lacks is moved to ωB97M-V's vertical ionisation energy, as is any that lies above that, and the others keep Hartree–Fock's energies, which are often too deep. The rates depend strongly on those levels, so they're rougher than the peak. It's the total over all the ions that a collision gives, but leaves out excitation followed by autoionisation. Orbitals of like energies are listed together. Atoms beyond Ne have that basis uncontracted, and SBKJC core potentials, after Huo and Kim (Chem. Phys. Lett. 319, 576). Ionisation from those cores is left out.", "on_G₀W₀'s_levels": "The same sum, on ωB97X-D3(BJ)'s orbitals in that basis, with their binding energies from PySCF's G₀W₀ (density-fitted, by analytic continuation), and with no level moved. Each estimates a band of the photoelectron spectrum, without spin–orbit coupling, though beyond about 20 eV a real band often breaks up into satellites. Levels that DFT puts deeper than 40 eV only keep DFT's energies, and are marked so. A level's make-up is Löwdin's, in the free atoms' orbitals. Each spin has levels of its own, which only roughly stand for the ion's multiplets.", "dipole_and_polarisability": "ωB97M-V without its VV10 term, in PySCF, with all electrons in x2c-TZVPPall and diffuse functions. The polarisability is the electronic part alone, from the dipole in small static fields."}, "checks_against_measurements": ["On 1 measured peak cross section of a transition metal's compound, BEB on Hartree–Fock's levels is off by 0.30 Å² (2.0%), but that is too few to judge. BEB on G₀W₀'s levels is off by 9.7%.", "The rates, and the cross sections away from the peak, aren't checked.", "On 23 measured first photoelectron bands of transition metals' compounds (mostly closed shells), G₀W₀ is off by a mean of 0.25 eV (2.6%) and at most 0.7 eV, which passes the limit of 5% that was set beforehand. Their deeper levels aren't checked.", "On 16 measured polarisabilities (of hydrides, halides, three metallocenes and OsO4), ωB97M-V is off by a mean of 0.31 Å³ (3.6%), which passes the limit of 6% that was set beforehand, as do its trends. It had no case like this one, so this counts as unchecked."], "doubts": ["Some of these results are doubtful; see the notes after them."], "vertical_ionisation_energy_eV": {"ωB97M-V": 7.96, "PBE0-D3(BJ)": 8.16, "r²SCAN-D4": 8.22, "B2GP-PLYP-D3(BJ)": 8.08, "CCSD(T)": 8.11}, "Hartree–Fock_orbitals_[binding_eV,kinetic_eV,electrons]": [[8.8, 17.3, 1], [9.5, 46.9, 2], [9.8, 42.9, 2], [10.5, 62.2, 2, "moved to the ionisation energy"], [14.3, 44.5, 2], [17.0, 64.1, 1], [18.1, 66.5, 1], [18.6, 54.8, 2], [22.6, 69.0, 1], [26.5, 75.0, 1], [38.5, 71.7, 1], [40.8, 75.7, 1], [48.9, 51.0, 2], [50.9, 48.9, 1], [55.4, 48.4, 3], [90.4, 36.8, 1], [94.4, 35.7, 1], [425.1, 601.9, 2], [559.8, 794.5, 2]], "BEB_cross_section_Å²": {"8 eV": 0.00464, "10 eV": 0.524, "12 eV": 1.53, "15 eV": 2.86, "20 eV": 4.71, "30 eV": 7.09, "50 eV": 8.81, "70 eV": 9.17, "100 eV": 8.91, "200 eV": 7.17, "500 eV": 4.3, "1000 eV": 2.63}, "its_peak": {"eV": 72, "Å²": 9.17}, "BEB_rate_coefficient_for_Maxwellian_electrons_m³_per_s": {"kT = 2 eV": {"value": 7e-16, "with_the_methods'_highest_and_lowest_ionisation_energies": [6.6e-16, 7e-16]}, "kT = 3 eV": {"value": 4.1e-15, "with_the_methods'_highest_and_lowest_ionisation_energies": [3.9e-15, 4.1e-15]}, "kT = 5 eV": {"value": 2e-14, "with_the_methods'_highest_and_lowest_ionisation_energies": [1.9e-14, 2e-14]}, "kT = 10 eV": {"value": 7.9e-14, "with_the_methods'_highest_and_lowest_ionisation_energies": [7.8e-14, 7.9e-14]}}, "on_G₀W₀'s_levels": {"G₀W₀_levels_[binding_eV,kinetic_eV,electrons,make-up]": [[8.0, 42.1, 2, "100% W 5d"], [8.2, 58.2, 2, "46% O 2p, 28% W 5d"], [8.4, 49.4, 2, "68% W 5d, 29% O 2p"], [8.7, 18.4, 1, "77% W 6s, 21% W 5d"], [13.9, 48.8, 2, "47% N 2p, 43% O 2p"], [14.9, 52.0, 2, "48% N 2p, 46% O 2p"], [15.3, 66.7, 1, "46% O 2p, 21% N 2p"], [15.8, 67.2, 1, "46% O 2p, 23% N 2p"], [20.4, 71.9, 1, "36% N 2s, 21% O 2s"], [21.4, 74.2, 1, "38% N 2s, 22% O 2s"], [33.5, 74.6, 2, "48% O 2s, 26% N 2s"], [46.0, 50.6, 2, "100% W 5p", "DFT's"], [47.4, 48.9, 1, "95% W 5p", "DFT's"], [48.7, 49.2, 3, "99% W 5p", "DFT's"], [83.2, 37.0, 2, "98% W 5s", "DFT's"], [394.4, 601.4, 2, "100% N 1s", "DFT's"], [523.2, 793.8, 2, "100% O 1s", "DFT's"]], "BEB_cross_section_Å²": {"10 eV": 1.04, "12 eV": 2.23, "15 eV": 3.74, "20 eV": 5.97, "30 eV": 8.6, "50 eV": 10.4, "70 eV": 10.7, "100 eV": 10.3, "200 eV": 8.2, "500 eV": 4.86, "1000 eV": 2.96}, "its_peak": {"eV": 68, "Å²": 10.7}, "BEB_rate_coefficient_for_Maxwellian_electrons_m³_per_s": {"kT = 2 eV": 1.1e-15, "kT = 3 eV": 5.8e-15, "kT = 5 eV": 2.6e-14, "kT = 10 eV": 9.9e-14}, "agreement": "Its first level, at 8.01 eV, is within 1% of ωB97M-V's vertical ionisation energy without its spin–orbit shift. Its peak is 17% above that on Hartree–Fock's levels, and its rate at kT = 3 eV is 41% above theirs."}, "in_ωB97M-V": {"dipole_moment_D": 5.19, "mean_polarisability_Å³": 11.7}, "atoms_in_ωB97X-D3(BJ)_Å": "W 0.000 0.000 0.000; N -1.037 -1.396 -0.282; O -1.741 -2.344 -0.475", "notes_on_the_results": {"doubts": ["The doublet of W(NO) lies too close to its quartet to be sure of its spin.", "In ωB97M-V, W(NO) is a mixture of spins (⟨S²⟩ is 4.22, against 3.75 for a pure quartet), and no energy is corrected for that."]}, "run_times": ["ωB97X-D3(BJ) relaxations of a neutral species, with its vibrations, and its single points in four functionals and with spin–orbit coupling, and its ions at that structure, its Hartree–Fock orbitals and its dipole in small fields, in PySCF (3 atoms): 499 s on 4 vCPUs (Intel Xeon).", "ωB97X-D3(BJ) single points of a neutral and its cation, with the neutral's Hartree–Fock orbitals and G0W0 levels, in PySCF (3 atoms): 21 s on 4 vCPUs (Intel Xeon)."]}